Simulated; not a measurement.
{"formula": "Pd3Pt4Sb", "space_group": "I4/mmm", "property": "optical response and colour of a metal", "method": {"name": "r²SCAN", "program": "dft", "known_error": "In our tests on 21 metals, its reflectance near 633 nm missed the measured one by 4 percentage points in the median, but by 19 to 28 in copper, TiN and AuAl₂, and in an earlier test by 38 in VN."}, "notes": ["The spectrum is that of independent particles, without local fields or spin–orbit coupling. The free electrons' damping isn't calculated, but taken as 0.1 eV. The transitions between bands are smeared by 0.1 eV, and their lifetimes, which would smooth peaks and dips, are left out.", "A reflectance is a flat surface's at normal incidence, and the colour is that of its mirror reflection in daylight. They and ε are means over polarisations. The film is free-standing and has that mean ε, and the sunlight is AM1.5G. The sphere is far smaller than the wavelength, and a value for a range is a mean over photon energy.", "The lowest plasmon is taken as the first energy at which ε₁ rises through zero with an ε₂ under 2, or under 5 if that zero is sharp. The strongest peak of energy loss can lie far higher. Over 8 eV ε₁ often grazes zero, so the plasmon can be many eV wide, and another zero could have counted. Its energy hasn't been tested against measurement."], "values": {"unscreened_plasma_energy_of_free_electrons_eV": 3.19, "least_unscreened_plasma_energy_over_polarisations_eV": 2.94, "polarisation_of_plasmon_and_onset": "across c", "lowest_plasmon_eV": 23.16, "interband_onset_eV": null, "reflectance_percent": {"450 nm": 61, "550 nm": 63, "633 nm": 67, "650 nm": 67}, "permittivity_at_633_nm": {"ε1": -11, "ε2": 23}, "interband_ε2": {"0.5 eV": 116, "0.75 eV": 84, "1 eV": 75, "1.25 eV": 55, "1.5 eV": 38, "2 eV": 23, "3 eV": 13, "5 eV": 6.0}, "plasmonic_quality_−ε1/ε2_at_633_nm": 0.49, "colour_CIELAB": {"L*": 84, "a*": 2, "b*": 2, "C*": 3}, "sunlight_absorbed_by_an_opaque_piece_percent": 31, "daylight_through_a_10_nm_film_percent": 20, "width_of_hyperbolic_range_eV": 0.0, "absorption_of_a_small_sphere_in_water_um2_per_um3": {"400 to 700 nm": 14, "700 to 1350 nm": 3.0}, "mean_interband_ε2_from_800_to_2500_nm": 70}, "structure": {"cell": {"a": 4.015, "c": 15.587}, "sites": [["Pd", "2a", 0, 0, 0], ["Pd", "4e", 0, 0, 0.2486], ["Pt", "8g", 0, 0.5, 0.1256], ["Sb", "2b", 0, 0, 0.5]], "relaxed_in": "r²SCAN", "starting_structure": "a calculated one from the Alexandria database"}, "ground_state": {"method": "r²SCAN", "program": "dft", "energy_above_hull_meV_per_atom": 54, "magnetic_order": "none"}, "notes_on_the_results": {"notes": ["The free electrons' plasma energy is 3.19 eV (3.3 across c and 2.9 along c). The plasmon is given for light polarised across c, where the crystal conducts best. That polarisation's ε₁ first rises through zero at 5.59 eV, but with an ε₂ of 5.9 that is too damped to count as a plasmon. The lowest zero that is sharp, or has little loss, is the plasmon at 23.16 eV.", "For light polarised across c, the ε₂ of the transitions between bands is already over 1 at 0.3 eV, the lowest energy that is looked at, so no onset is given. A clear window, in which it stays under 1 just above the plasmon, is looked for only where the plasmon lies under 5 eV.", "At 633 nm, depending on the polarisation, it reflects 66% across c and 69% along c, a contrast of 3 points.", "The absorption of a small sphere of it in water has no strong, clear peak between 0.5 and 5 eV, but rises to 75 μm² per μm³ by 5 eV. The sphere's plasmon needs ε₁ near −3.5 and a small ε₂.", "From 5.84 eV to 6.46 eV, ε₁ is negative for one polarisation and positive for another, and that is the widest of several such stretches. But to count as hyperbolic it has to be larger in size than ε₂ in both, and no such range is 0.05 eV wide. Within that stretch it comes nearest at 6.20 eV, where ε is −0.19 + 5.9i across c and 0.86 + 5.8i along c."]}, "run_times": {"this_property": ["r²SCAN single point with independent-particle optics (8 atoms, 512 k-points, 146 bands, k·p interpolation between the k-points): 1.7 min on 4 vCPUs (AMD EPYC)."]}}